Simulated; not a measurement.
{"formula": "Ba2Si", "space_group": "Pnma", "property": "point defect", "of": {"defect": "interstitial Li"}, "method": {"name": "HSE06 supercell at one k-point, with the atoms held where r²SCAN left them after a search in PBEsol, and corrected for its size", "program": "VASP 6.6.1, with our DFT code for the band gap and the permittivities, and pydefect 0.10.1 for the correction"}, "notes": ["Charges from +1 to −1 were calculated, in a supercell of 48 atoms whose images lie 13.2 Å apart. There, at one mean-value k-point, away from Γ, VASP relaxed eight defect structures with PBEsol, and then, with r²SCAN, the best at each charge that the defect held. A relaxation stops, often at its first step in the second functional, once it is predicted to gain under 4 meV more in the first or 8 meV in the second, and that gain is counted. One that runs out of steps may have up to 50 meV left. The size correction (after Kumagai and Oba) uses a static permittivity of 26 to 39 by axis, from our DFT code's perturbation theory with r²SCAN. That functional gives this crystal a direct gap of only 0.16 eV, so the permittivity is a rough one, from a coarse k-mesh that avoids the points of high symmetry.", "Only its likeliest places were calculated, so a lower one may have been missed. Only the nearest neighbours are listed, so longer bonds may be left out.", "A shallow level's depth isn't the hybrid's own, since the model takes its mass and permittivity from the study in r²SCAN."], "caution": "Some of these results are doubtful; see the notes after them.", "values": {"host_band_gap_eV": 0.3, "stable_charges": [1, 0], "transition_levels": [{"charges": "+1/0", "above_valence_band_eV": 0.3, "below_conduction_band_eV": 0.0, "kind": "shallow donor"}]}, "structure": {"cell": {"a": 8.465, "b": 5.411, "c": 10.121}, "sites": [["Ba", "4c", 0.0189, 0.25, 0.1715], ["Ba", "4c", 0.1464, 0.25, 0.5835], ["Si", "4c", 0.2492, 0.25, 0.9003]], "relaxed_in": "r²SCAN", "starting_structure": "a calculated one from the Materials Project"}, "ground_state": {"method": "r²SCAN", "program": "our DFT code", "energy_above_hull_meV_per_atom": 0, "magnetic_order": "none"}, "notes_on_the_results": {"notes": ["VASP then ran HSE06 on two of the defect's structures and on the perfect cell, with the atoms held. Those are the states that were stable in r²SCAN or might become so, and the hybrid hasn't tested any other charge. The valence-band top is the perfect cell's highest level, moved by r²SCAN's step from its k-point to the true top, and the gap of 0.3 eV is HSE06's by our DFT code.", "As the Fermi level rises through the gap, the defect's charge goes from +1 to 0. (+1/0) is shallow: no deeper state of its electron was found, and a hydrogen-like model with a calculated band mass of 0.27 free-electron masses binds it by under 0.01 eV. No negative state was found to be stable in the gap.", "Counting from the valence-band top, the study from r²SCAN's energies, in the same gap, has (+1/0) shallow, under 0.01 eV from the conduction-band bottom by a hydrogen-like model.", "At a charge of +1, it has 2 Si at 2.56 to 2.64 Å and 2 Ba at 3.05 to 3.11 Å.", "In HSE06 some of the charge is in a band at a charge of 0, so that state is left out.", "These further numbers aren't settled. A state at a charge of 0 isn't counted, since some of the charge is in a band. If it is counted, then by HSE06's own states, at +1 and 0, (+1/0) lies 0.30 eV inside the conduction band. The energy of so spread an electron depends on the cell. At its one k-point, the perfect crystal's lowest empty level lies 0.46 eV above the conduction-band bottom, and the electron gains up to 0.07 eV by exchange with itself.", "The remaining notes are on the crystal's structure and ground state.", "In r²SCAN, a gap as narrow as this crystal's is often half the real one, or less."], "on_the_method": {"known_error": "This sort of defect wasn't checked systematically, but donors' levels deeper than 0.1 eV were 0.3 eV from measured ones on average, and anion vacancies' 0.5 eV."}}, "run_times": {"this_property": ["Our DFT code, r²SCAN single point, 2 runs (12 atoms): 10 s (24 k-points) and 18 s (90 k-points) on 4 vCPUs (Intel Xeon).", "Our DFT code, HSE06 single point with band energies, 2 runs (12 atoms, 32 k-points): 69 s (bands at 2 k-points) and 92 s (bands at 4 k-points) on 32 vCPUs (Intel Xeon).", "Our DFT code, r²SCAN single point with band energies (12 atoms, 54 k-points, bands at 4 k-points): 15 s on 4 vCPUs (Intel Xeon).", "Our DFT code, r²SCAN DFPT permittivity and Born charges with their ground state (12 atoms, 24 k-points): 3.1 min on 16 vCPUs (Intel Xeon).", "Our DFT code, r²SCAN DFPT Γ-point phonons with their ground state (12 atoms, 24 k-points): 5.2 min on 16 vCPUs (Intel Xeon).", "pydefect, finite-size charge corrections, 9 runs: 2 s each on 4 vCPUs, summing to 18 s.", "Its runs, timed or not, include those on the perfect crystal, and the semilocal search for the defect's structures."]}}